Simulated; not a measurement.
{"title": "an adsorbed MoO₂F taking F from the terrace, and leaving as MoO₂F₂, on Mo(110) with 1 F on the cell's terrace", "sort": "a metal adatom's uptake of a ligand, and its desorption", "process": "chemical etching, by neutral molecules or atoms in a vacuum, with no ions, light or solvent", "equation": "*MoO₂F + *F → MoO₂F₂(g)", "notation": "A star marks an atom or group that is bound to the metal, and (g) one molecule in the gas. The adatom is written with every ligand that touches it, whether or not that also touches the terrace.", "surface": "Mo(110), with one Mo adatom as *MoO₂F, and 1 further F on the terrace in each cell (0.9 per nm²). A learned potential relaxed 240 arrangements, and DFT 3 of the lowest that have just those ligands on the adatom, a further F near it and a whole terrace. The lowest that kept those ligands and the terrace in DFT began the search for paths. But the energies count from a form that r²SCAN+rVV10 puts about 0.10 eV lower. It came from a later check, which compared the minima that DFT had already met with any new ones that a learned potential proposed and DFT relaxed, with the further F at any distance. Another may be lower still.", "series": [{"series": "A metal's adatom takes a ligand from the terrace and desorbs (the element that it takes: F; the atoms of that element that it already has: 1; its other ligands, which are O atoms: 2; the atoms of that element on the cell's terrace: 1)", "what_changes": "the metal and its face", "here": "Mo on Mo(110)"}, {"series": "A metal's adatom takes a ligand from the terrace and desorbs (the metal and its face: Mo on Mo(110); the atoms of that element that it already has: 1; its other ligands, which are O atoms: 2; the atoms of that element on the cell's terrace: 1)", "what_changes": "the element that it takes", "here": "F"}, {"series": "A metal's adatom takes a ligand from the terrace and desorbs (the metal and its face: Mo on Mo(110); the element that it takes: F; its other ligands, which are O atoms: 2; the atoms of that element on the cell's terrace: 1)", "what_changes": "the atoms of that element that it already has", "here": 1}, {"series": "A metal's adatom takes a ligand from the terrace and desorbs (the metal and its face: Mo on Mo(110); the element that it takes: F; the atoms of that element that it already has: 1; the atoms of that element on the cell's terrace: 1)", "what_changes": "its other ligands, which are O atoms", "here": 2}, {"series": "A metal's adatom takes a ligand from the terrace and desorbs (the metal and its face: Mo on Mo(110); the element that it takes: F; the atoms of that element that it already has: 1; its other ligands, which are O atoms: 2)", "what_changes": "the atoms of that element on the cell's terrace", "here": 1}], "method": {"slab": "The slab was cut from the bulk crystal, with 4 atomic layers. The lowest 2 are held at the bulk's places. For this record DFT relaxed all but the 32 held atoms of the slab's 69 (Mo₆₅O₂F₂), in a periodic cell of 10.89 by 10.89 Å at 109° (1.12 nm²) that is 22.5 Å high.", "dft": "Plane-wave PAW DFT, with a cutoff of 570 eV (around which the plane waves fade out), a 3×3 mesh of k-points centred on Γ, Gaussian smearing of 0.2 eV and a dipole correction. Each gas is one molecule in a box, at the same cutoff. Structures were converged on r²SCAN+rVV10's own forces, to 0.03 eV/Å unless a doubt says otherwise, by our optimiser, in which a learned potential only chooses the next point. Each energy is then a single point with a search for lower electronic states, magnetic ones included. The values in rev-vdW-DF2 and RPBE are such single points on r²SCAN+rVV10's structures, and not those methods' own minima or saddles. RPBE has no dispersion term, so can put a state that dispersion binds, as it does a large adsorbed molecule, far too high.", "search": "Paths were searched with the potential PET-MAD (PET-MAD-S 1.6, learned from r²SCAN without spin), with D3(BJ) added. From 2 choices of reacting atoms it relaxed 98 poses with the bonds half made, tried to climb from 8 of them to saddles, and drove the bonds from 26 other starts, and found 2 paths, repeats included. The choices were of these sorts: with F pulled along the terrace; with F pulled off the terrace. 3 of the lowest paths were then tried in DFT. The record gives the lowest, preferring those without side reactions. Each saddle has a negative curvature in DFT, and was followed down on both sides. A lower path, or another reaction altogether, may exist. Beside those counts, a second search from 23 new starts, with another learned potential, offered DFT two further paths. The path that is given came from it. A further search with the first potential set a terrace's F down all around the group, and pulled it in from 3 places where it came to rest. That gave no path, or none that looked clearly better, for DFT to follow. The path leaves out a move of over 1 Å on the terrace. So a learned potential tried 251 hops, turns and uptakes, in search of a whole route, with any minima that the terrace's symmetry or an exchange of like atoms relates taken as one. DFT sized 1 route, by a few steps of relaxation at new minima, and across the proposed modes of new saddles.", "zero_point_terms": "They are harmonic, from the vibrations of 8 atoms at and around the reacting bonds, with all the others held.", "warnings": "The optimiser's points go through the program's interface for dynamics, which can warn of a trajectory's energy whenever the search jumps to an unrelated structure. A real change of electronic state at a given structure shows against its single point, and is then listed as a doubt."}, "known_errors": ["This sort of step hasn't been checked against measurements. In a related check of 14 measured bonds of H, O, Cl and I atoms to metals, r²SCAN+rVV10 overbound by a mean 12% (28% in the four with a halogen), where RPBE erred by 5%.", "In 25 such steps whose site and path were searched again, from other seeds and harder, the barrier moved by a mean 0.09 eV (16%). It fell by 0.1 to 0.2 eV in four, and rose by 0.1 to 0.5 eV in six. ", "Energies are electronic ones, extrapolated to no smearing, with no zero-point, thermal or entropy terms and no spin–orbit coupling. They hold for this slab and coverage, and the slab's size wasn't varied for this case.", "The adatom stands for one that a step edge, an ion or earlier etching has supplied, and the cost of making it isn't included. Real metals often etch through a thicker reacted layer, or as dimers and trimers, which weren't calculated."], "reacting_bonds": {"mechanism_searched": "The adatom binds one more F, which may also stay bound to the terrace. The path ends at the adsorbed MoO₂F₂, if that has a minimum, and the desorption is then given only as an energy.", "bonds_to_form": ["Mo65–F69"], "bonds_free_to_break_or_stay": ["Mo61–F69", "Mo57–F69", "Mo62–F69"]}, "outcome": "One saddle was found on the path. The step's largest rise is from the surface before the step to the products apart. The barrier counts from before a move of 2.7 Å to the path's start, whose own saddle wasn't located. At the path's end the new ligand is on 1 terrace atom.", "values": [{"quantity": "barrier", "definition": "The energy of the saddle less that of the surface before the step. The path itself starts 0.09 eV above the latter, and no saddle between those two was converged.", "eV": {"r²SCAN+rVV10": 0.84, "rev-vdW-DF2": 0.81, "RPBE": 0.74}, "agreement": "The slab's 2 methods with dispersion span 0.03 eV, or 4% of r²SCAN+rVV10's value.", "zero_point_term_to_add_eV": {"r²SCAN+rVV10": 0.0}}, {"quantity": "reverse barrier", "definition": "The energy of the saddle less that of the path's end.", "eV": {"r²SCAN+rVV10": 0.17, "rev-vdW-DF2": 0.16, "RPBE": 0.13}, "agreement": "The slab's 2 methods with dispersion span 0.01 eV, or 6% of r²SCAN+rVV10's value.", "zero_point_term_to_add_eV": {"r²SCAN+rVV10": -0.02}}, {"quantity": "largest rise", "definition": "Each method's own largest rise from one state to a later one, between the reactants and the products, among the states that it calculated. In r²SCAN+rVV10 it's from the surface before the step to the products apart.", "eV": {"r²SCAN+rVV10": 4.99, "rev-vdW-DF2": 4.4, "RPBE": 2.71}, "agreement": "The slab's 2 methods with dispersion span 0.59 eV, or 12% of r²SCAN+rVV10's value.", "zero_point_term_to_add_eV": {"r²SCAN+rVV10": 0.03}}, {"quantity": "reaction energy", "definition": "The energy of the products apart less that of the surface before the step. It's negative where the step releases energy. The surface after was relaxed from this path's end, and may not be in its lowest form.", "eV": {"r²SCAN+rVV10": 4.99, "rev-vdW-DF2": 4.4, "RPBE": 2.71}, "agreement": "The slab's 2 methods with dispersion agree on the sign, and span 0.59 eV, or 12% of r²SCAN+rVV10's value. RPBE, without dispersion, has the same sign as r²SCAN+rVV10.", "zero_point_term_to_add_eV": {"r²SCAN+rVV10": 0.03}}, {"quantity": "reaction energy before anything leaves", "definition": "The energy of the path's end less that of the surface before the step. The path's end may not be the adsorbed product's lowest form.", "eV": {"r²SCAN+rVV10": 0.67, "rev-vdW-DF2": 0.65, "RPBE": 0.61}, "agreement": "The slab's 2 methods with dispersion agree on the sign, and span 0.02 eV, or 3% of r²SCAN+rVV10's value. RPBE, without dispersion, has the same sign as r²SCAN+rVV10.", "zero_point_term_to_add_eV": {"r²SCAN+rVV10": 0.02}}, {"quantity": "desorption energy of what leaves", "definition": "The energy of the products apart less that of the path's end. It includes the surface's relaxation afterwards, and no barrier to it was searched for. The path's end may not be the adsorbed product's lowest form.", "eV": {"r²SCAN+rVV10": 4.32, "rev-vdW-DF2": 3.75, "RPBE": 2.1}, "agreement": "The slab's 2 methods with dispersion agree on the sign, and span 0.57 eV, or 13% of r²SCAN+rVV10's value. RPBE, without dispersion, has the same sign as r²SCAN+rVV10.", "zero_point_term_to_add_eV": {"r²SCAN+rVV10": 0.01}}, {"quantity": "reaction energy to the lowest adsorbed product found", "definition": "The energy of the lowest adsorbed product of a separate search, to which no path was calculated, less that of the surface before the step. In it the adatom is on 4 terrace atoms, and has F at 1.88 Å (clear of the terrace), F at 1.88 Å (clear of the terrace), O at 2.12 Å (on 3 terrace atoms) and O at 2.12 Å (on 3 terrace atoms).", "eV": {"r²SCAN+rVV10": 0.45, "rev-vdW-DF2": 0.34, "RPBE": 0.21}, "agreement": "The slab's 2 methods with dispersion agree on the sign, and span 0.11 eV, or 24% of r²SCAN+rVV10's value. RPBE, without dispersion, has the same sign as r²SCAN+rVV10."}, {"quantity": "desorption energy from the lowest adsorbed product found", "definition": "The energy of the products apart less that of this adsorbed product. No barrier to it was searched for.", "eV": {"r²SCAN+rVV10": 4.54, "rev-vdW-DF2": 4.06, "RPBE": 2.5}, "agreement": "The slab's 2 methods with dispersion agree on the sign, and span 0.48 eV, or 11% of r²SCAN+rVV10's value. RPBE, without dispersion, has the same sign as r²SCAN+rVV10."}], "rate_constants": {"about": "log₁₀ of rates in s⁻¹ over one saddle at one site, by harmonic transition-state theory. Each takes its method's energies, and r²SCAN+rVV10's quantum vibrations of the atoms that the zero-point terms cover, with those under 50 cm⁻¹ raised to that. The spread is that of the methods with dispersion. It isn't the whole error, since tunnelling, other paths, anharmonic motion and the other atoms' entropy are left out. None is given where a barrier is too low for the theory, or from a molecule that the method binds by under 3kT. They haven't been checked against measurements, and aren't rates of growth or etching.", "tables": [{"of": "From the surface before the step over the saddle. The products lie above this saddle, so the whole step can be far slower.", "rates": [{"celsius": 25, "log10_per_second": {"r²SCAN+rVV10": -1.7, "rev-vdW-DF2": -1.2, "RPBE": -0.1}, "spread_in_decades": 0.5}, {"celsius": 250, "log10_per_second": {"r²SCAN+rVV10": 4.4, "rev-vdW-DF2": 4.7, "RPBE": 5.3}, "spread_in_decades": 0.3}, {"celsius": 600, "log10_per_second": {"r²SCAN+rVV10": 7.7, "rev-vdW-DF2": 7.9, "RPBE": 8.2}, "spread_in_decades": 0.2}]}, {"of": "Backwards from the path's end over the saddle.", "rates": [{"celsius": 25, "log10_per_second": {"r²SCAN+rVV10": 10.2, "rev-vdW-DF2": 10.4, "RPBE": 10.8}, "spread_in_decades": 0.2}, {"celsius": 250, "log10_per_second": {"r²SCAN+rVV10": 11.4, "rev-vdW-DF2": 11.5, "RPBE": 11.7}, "spread_in_decades": 0.1}, {"celsius": 600, "log10_per_second": {"r²SCAN+rVV10": 12.0, "rev-vdW-DF2": 12.1, "RPBE": 12.2}, "spread_in_decades": 0.1}]}]}, "states": {"about": "All of these are r²SCAN+rVV10's, unless a key names another method. An atom's number is its place in the cell, and a bonded neighbour is any atom within about 1.3 times the sum of the covalent radii, which at a saddle can be a mere contact. Energies count from the surface before the step, with any arriving gas far away. An imaginary wavenumber is from DFT's curvature along a direction that the optimiser's model gave, so its size is a lower limit. Where a molecule has no bound empty level, its LUMO is a state of its box. A d band's centre is taken from 10 eV below the Fermi level to 5 eV above. The dipole is the whole cell's, and is positive where its positive end is on top.", "in_order": [{"state": "the surface before the step", "is": "a minimum", "energy_eV": 0.0, "lengths_Å": {"Mo65–F69": 5.53, "Mo61–F69": 4.25, "Mo57–F69": 2.16, "Mo62–F69": 3.77}, "bonded_neighbours_Å": {"Mo57": "F69 2.16, 10 Mo at 2.60 to 3.22", "Mo61": "O67 2.14, 11 Mo at 2.60 to 3.18", "Mo62": "10 Mo at 2.59 to 3.17", "Mo65": "F68 1.89, O67 2.10, O66 2.21, Mo49 2.49, Mo64 2.49, Mo52 2.76, Mo61 2.89", "F69": "Mo57 2.16, Mo58 2.25, Mo53 2.26"}, "bader_charges_e": {"Mo57": 0.14, "Mo61": 0.29, "Mo62": -0.06, "Mo65": 1.08, "F69": -0.75}, "work_function_eV": 5.2, "d_band_centres_from_the_fermi_level_eV": {"Mo57": -0.33, "Mo61": -0.33, "Mo62": -0.36, "Mo65": -0.15}, "dipole_e_Å": -0.23}, {"state": "the path's start", "is": "a minimum", "energy_eV": 0.09, "lengths_Å": {"Mo65–F69": 3.84, "Mo61–F69": 2.14, "Mo57–F69": 2.27, "Mo62–F69": 2.29}, "other_bonds_since_the_reactants": "Mo53–F69 and Mo58–F69 parted"}, {"state": "the saddle", "is": "a saddle", "energy_eV": 0.84, "lengths_Å": {"Mo65–F69": 2.49, "Mo61–F69": 2.08, "Mo57–F69": 2.76, "Mo62–F69": 3.46}, "angles_deg": {"Mo61–F69–Mo65": 70, "Mo57–F69–Mo65": 127, "Mo62–F69–Mo65": 113}, "imaginary_wavenumber_per_cm": 195, "bonded_neighbours_Å": {"Mo57": "10 Mo at 2.64 to 3.20", "Mo61": "F69 2.08, O67 2.14, 11 Mo at 2.64 to 3.21", "Mo62": "10 Mo at 2.59 to 3.19", "Mo65": "F68 1.87, F69 2.49, O67 2.05, O66 2.30, Mo64 2.42, Mo61 2.65, Mo49 2.71, Mo52 3.20", "F69": "Mo61 2.08, Mo65 2.49"}, "bader_charges_e": {"Mo57": 0.02, "Mo61": 0.59, "Mo62": -0.04, "Mo65": 1.25, "F69": -0.73}, "work_function_eV": 5.16, "dipole_e_Å": -0.21, "other_bonds_since_the_reactants": "Mo53–F69 and Mo58–F69 parted"}, {"state": "the path's end", "is": "a minimum", "energy_eV": 0.67, "lengths_Å": {"Mo65–F69": 2.05, "Mo61–F69": 2.23, "Mo57–F69": 3.32, "Mo62–F69": 3.75}, "bonded_neighbours_Å": {"Mo57": "10 Mo at 2.64 to 3.20", "Mo61": "O67 2.16, F69 2.23, 11 Mo at 2.64 to 3.26", "Mo62": "10 Mo at 2.60 to 3.20", "Mo65": "F68 1.87, F69 2.05, O67 2.09, O66 2.47, Mo64 2.42, Mo61 2.64, Mo49 2.75, Mo52 3.31", "F69": "Mo65 2.05, Mo61 2.23"}, "bader_charges_e": {"Mo57": -0.05, "Mo61": 0.49, "Mo62": -0.05, "Mo65": 1.31, "F69": -0.69}, "work_function_eV": 5.19, "dipole_e_Å": -0.22, "other_bonds_since_the_reactants": "Mo52–Mo65, Mo53–F69 and Mo58–F69 parted"}, {"state": "the surface after the step", "is": "a minimum", "bonded_neighbours_Å": {"Mo57": "10 Mo at 2.65 to 3.15", "Mo61": "10 Mo at 2.65 to 3.14", "Mo62": "10 Mo at 2.65 to 3.15"}, "bader_charges_e": {"Mo57": -0.07, "Mo61": -0.07, "Mo62": -0.07}, "work_function_eV": 4.74, "dipole_e_Å": 0.08}, {"state": "the leaving gas", "is": "a molecule of MoO₂F₂", "lengths_Å": {"Mo65–F69": 1.84}, "bonded_neighbours_Å": {"Mo65": "O67 1.68, O66 1.68, F69 1.84, F68 1.84", "F69": "Mo65 1.84"}, "bader_charges_e": {"Mo65": 2.76, "F69": -0.61}, "homo_lumo_gap_eV": {"r²SCAN+rVV10": 4.68}}]}, "structures": {"about": "Positions in Å of the reacting groups and the atoms that hold them, with the vacuum along +z. The minima and saddles are r²SCAN+rVV10's. The slab is periodic in its plane, so two bonded atoms may be printed a cell apart.", "the path's start": "Mo49 3.75 5.14 12.55; Mo50 2.71 7.65 12.71; Mo52 4.54 2.56 12.69; Mo57 -1.80 5.16 12.62; Mo61 0.97 5.10 12.75; Mo62 -0.12 7.83 12.64; Mo63 2.77 0.04 12.72; Mo64 1.69 2.56 12.56; Mo65 2.75 3.85 14.41; O66 3.04 1.77 13.96; O67 2.46 5.99 13.97; F68 2.76 3.89 16.30; F69 -0.36 6.09 14.10", "the saddle": "Mo49 3.77 5.07 12.59; Mo50 2.69 7.62 12.70; Mo52 4.54 2.57 12.72; Mo57 -1.82 5.16 12.63; Mo61 0.82 5.14 12.70; Mo62 -0.09 7.83 12.58; Mo63 2.73 0.06 12.71; Mo64 1.71 2.60 12.58; Mo65 2.27 3.91 14.54; O66 3.09 1.84 13.94; O67 2.41 5.86 13.93; F68 1.86 3.03 16.13; F69 0.07 5.05 14.64", "the path's end": "Mo49 3.78 5.05 12.59; Mo50 2.70 7.63 12.69; Mo52 4.57 2.55 12.71; Mo57 -1.85 5.15 12.58; Mo61 0.78 5.17 12.74; Mo62 -0.09 7.82 12.58; Mo63 2.73 0.05 12.71; Mo64 1.73 2.62 12.61; Mo65 2.22 3.95 14.58; O66 3.15 1.76 13.90; O67 2.46 5.90 13.89; F68 1.91 2.90 16.10; F69 0.48 4.96 14.94"}, "run_times": ["search for an adatom's site with the learned potential PET-MAD and D3(BJ), 2 runs (69 atoms): 889 to 934 s each on 16 vCPUs (AMD EPYC, Intel Xeon).", "r²SCAN+rVV10 relaxation, with the learned potential PET-MAD choosing the steps, 9 runs (64 to 69 atoms): 170 to 618 s each on 16 vCPUs (AMD EPYC, AMD EPYC 9755, Intel Xeon).", "r²SCAN+rVV10 single point, with a search for lower electronic states, 12 runs (64 to 69 atoms): 550 to 1,375 s each on 16 vCPUs (AMD EPYC, AMD EPYC 9755).", "r²SCAN+rVV10 relaxations of a molecule in the DFT code, from several shapes and spins (5 atoms): 360 s on 8 vCPUs (Intel Xeon).", "search for the step's paths with the learned potential PET-MAD and D3(BJ) (69 atoms): 1,948 s on 16 vCPUs (AMD EPYC).", "starts for a second search with the learned potential PET-MAD and D3(BJ) (69 atoms): 279 s on 8 vCPUs (AMD EPYC).", "searches for saddles and their ends with a learned potential, and not DFT, 6 runs (69 atoms): 8 to 150 s each on one shared H100.", "single points on a second search's paths with the learned potential PET-MAD and D3(BJ) (69 atoms): 102 s on 4 vCPUs (AMD EPYC).", "r²SCAN+rVV10 search for saddles and their ends in the DFT code, with the learned potential PET-MAD choosing the steps (69 atoms): 3,647 s on 16 vCPUs (AMD EPYC).", "r²SCAN+rVV10 relaxation of a molecule in the DFT code, with the learned potential PET-MAD choosing the steps, 2 runs (5 atoms): 35 to 36 s each on 8 vCPUs (AMD EPYC).", "r²SCAN+rVV10 single point of a molecule in the DFT code, with a search for lower electronic states, 2 runs (5 atoms): 48 to 53 s each on 8 vCPUs (AMD EPYC).", "rev-vdW-DF2 single point of a molecule in the DFT code, with a search for lower electronic states (5 atoms): 31 s on 8 vCPUs (AMD EPYC).", "RPBE single point of a molecule in the DFT code, with a search for lower electronic states (5 atoms): 20 s on 8 vCPUs (AMD EPYC).", "rev-vdW-DF2 single point, with a search for lower electronic states, 2 runs (69 atoms): 412 to 643 s each on 16 vCPUs (AMD EPYC, AMD EPYC 9755).", "RPBE single point, with a search for lower electronic states, 2 runs (69 atoms): 408 to 659 s each on 16 vCPUs (AMD EPYC, AMD EPYC 9755).", "rev-vdW-DF2 single points on 3 structures in the DFT code, with a search for lower electronic states (69 atoms): 1,268 s on 16 vCPUs (AMD EPYC).", "RPBE single points on 3 structures in the DFT code, with a search for lower electronic states (69 atoms): 1,182 s on 16 vCPUs (AMD EPYC).", "r²SCAN+rVV10 force constants by finite differences in the DFT code, 4 runs (64 to 69 atoms): 638 to 3,283 s each on 16 vCPUs (AMD EPYC, AMD EPYC 9755).", "r²SCAN+rVV10 force constants by finite differences in the DFT code (5 atoms): 161 s on 8 vCPUs (AMD EPYC).", "search for paths from an adatom's other sides with the learned potential PET-MAD and D3(BJ) (69 atoms): 1,087 s on 16 vCPUs (Intel Xeon).", "relaxations with a learned potential, and not DFT (69 atoms): 1 s on one shared H100.", "r²SCAN+rVV10 rough relaxation of a proposed saddle across its mode in the DFT code, with the learned potential PET-MAD choosing the steps, 2 runs (69 atoms): 319 to 344 s each on 16 vCPUs (AMD EPYC 9755).", "r²SCAN+rVV10 rough relaxation of a proposed minimum in the DFT code, with the learned potential PET-MAD choosing the steps (69 atoms): 350 s on 16 vCPUs (AMD EPYC 9755)."]}